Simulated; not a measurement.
{"formula": "Sc2Rh5SnB2", "space_group": "P4/mbm", "property": "plasma frequency and Fermi velocity", "method": {"name": "r²SCAN", "program": "The DFT code and BoltzTraP2 26.3.1", "known_error": "In our tests on 28 metals, its plasma frequencies missed the measured ones by 13% in the median and were mostly too high, most of all in the magnets Fe and FeSn, at 1.7 and 2.6 times the measured."}, "notes": ["BoltzTraP2 interpolated the bands from 524 irreducible k-points. The sums over the Fermi surface are at 300 K, without spin–orbit coupling. The plasma frequency is Drude's, unscreened. All electrons are taken to have one mean free path λ, which isn't calculated. Correlations that make electrons heavier are left out."], "caution": "Some of these results are doubtful; see the notes after them.", "structure": {"cell": {"a": 9.308, "c": 3.187}, "sites": [["Sc", "4g", 0.1744, 0.6744, 0], ["Rh", "2c", 0, 0.5, 0.5], ["Rh", "8j", 0.0721, 0.2226, 0.5], ["Sn", "2a", 0, 0, 0], ["B", "4g", 0.378, 0.878, 0]], "relaxed_in": "r²SCAN", "starting_structure": "a calculated one from the Alexandria database"}, "values": {"plasma_frequency_eV": 3.2, "rms_fermi_velocity_1e5_m_per_s": 5.22, "resistivity_times_mean_free_path_1e-16_ohm_m2": 25.9, "lowest_plasma_frequency_eV": 1.41, "highest_plasma_frequency_eV": 5.17, "resistivity_times_mean_free_path_along_best_axis_1e-16_ohm_m2": 10.1, "resistivity_times_mean_free_path_along_worst_axis_1e-16_ohm_m2": 119}, "ground_state": {"method": "r²SCAN", "program": "dft", "energy_above_hull_meV_per_atom": 0, "magnetic_order": "none"}, "notes_on_the_results": {"notes": ["The plasma frequency is 1.41 eV in the ab plane and 5.17 along c, with a root mean square of 3.20. On their own k-mesh, these sums have 0.20 states per eV and atom at the Fermi level.", "The resistivity times λ is 119 × 10⁻¹⁶ Ω m² in the ab plane and 10.1 along c, with a harmonic mean of 25.9.", "Its free electrons move almost only along one direction. Such a metal often opens a gap by a Peierls distortion, which needs a larger cell or less symmetry than the relaxation allows."]}, "run_times": {"this_property": ["r²SCAN single point with band energies, 7 runs (20 atoms, 162 k-points): from 10 s (bands at 90 k-points) to 51 s (bands at 320 k-points) on 16 vCPUs (AMD EPYC), summing to 3.8 min.", "BoltzTraP2, band interpolation and Boltzmann transport, 4 runs (20 atoms): from 3 s (10 bands, 42 irreducible k-points) to 5 s (11 bands, 524 irreducible k-points) on 4 vCPUs (Intel Xeon), summing to 15 s.", "Together these used 62 vCPU-minutes."]}}